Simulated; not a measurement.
{"formula": "Ag3Cu3P2S8", "space_group": "P1", "property": "point defect", "of": {"defect": "interstitial H"}, "method": {"name": "DD-RSH-CAM supercell at one k-point, with the atoms held where r²SCAN left them after a search in PBEsol, and corrected for its size", "program": "VASP 6.6.1, with our DFT code for the band gap and the permittivities, and pydefect 0.10.1 for the correction", "known_error": "Hydrogen's levels were 0.13 eV from measured ones on average in eight semiconductors."}, "notes": ["Charges from +1 to −1 were calculated, in a supercell of 64 atoms whose images lie 11.8 Å apart. There, at one mean-value k-point, away from Γ, VASP relaxed twelve defect structures with PBEsol, and then, with r²SCAN, the best at each charge that the defect held. A relaxation stops, often at its first step in the second functional, once it is predicted to gain under 4 meV more in the first or 8 meV in the second, and that gain is counted. One that runs out of steps may have up to 50 meV left. The size correction (after Kumagai and Oba) uses a static permittivity of 9.3 to 9.9 by axis.", "Only its likeliest places were calculated, so a lower one may have been missed. Only the nearest neighbours are listed, so longer bonds may be left out.", "The remaining notes are on the crystal's structure and ground state.", "r²SCAN puts Cu's and Ag's filled d levels too high, so such a compound's gap is typically 0.6 to 1.1 eV too narrow, and can close."], "structure": {"cell": {"a": 6.261, "b": 6.365, "c": 7.705, "alpha": 89.59, "beta": 89.63, "gamma": 89.48}, "sites": [["Ag", "1a", 0, 0, 0], ["Ag", "1a", 0.0079, 0.474, 0.7398], ["Ag", "1a", 0.4834, 0.2983, 0.4914], ["Cu", "1a", 0.0023, 0.4863, 0.2464], ["Cu", "1a", 0.4877, 0.8577, 0.7512], ["Cu", "1a", 0.494, 0.8416, 0.2468], ["P", "1a", 0.4944, 0.3482, 0.0019], ["P", "1a", 0.9805, 0.974, 0.4919], ["S", "1a", 0.313, 0.9351, 0.4967], ["S", "1a", 0.3624, 0.5026, 0.2161], ["S", "1a", 0.4001, 0.0326, 1.0012], ["S", "1a", 0.4005, 0.5022, 0.7772], ["S", "1a", 0.821, 0.363, 0.0141], ["S", "1a", 0.8521, 0.8471, 0.7159], ["S", "1a", 0.859, 0.8161, 0.278], ["S", "1a", 0.8894, 0.2846, 0.4752]], "relaxed_in": "r²SCAN", "starting_structure": "a calculated one from the Materials Project"}, "values": {"host_band_gap_eV": 2.78, "stable_charges": [1, -1], "transition_levels": [{"charges": "+1/-1", "above_valence_band_eV": 1.66, "below_conduction_band_eV": 1.12}]}, "ground_state": {"method": "r²SCAN", "program": "our DFT code", "energy_above_hull_meV_per_atom": 6, "magnetic_order": "none"}, "notes_on_the_results": {"notes": ["VASP then ran DD-RSH-CAM on three of the defect's structures and on the perfect cell, with the atoms held. Those are the states that were stable in r²SCAN or might become so, and the hybrid hasn't tested any other charge. The valence-band top is the perfect cell's highest level, moved by r²SCAN's step from its k-point to the true top, and the gap of 2.8 eV is DD-RSH-CAM's by our DFT code. DD-RSH-CAM's share of exact exchange falls from 100% at short range to 13% at long range, which is the inverse of the crystal's electronic permittivity, and is half way between at 0.4 Å. In our tests DD-RSH-CAM gives Cu₂O its measured gap, but makes those of CuCl, CuBr and CuI 0.5 to 0.8 eV too wide.", "As the Fermi level rises through the gap, the defect's charge goes from +1 to −1. (+1/−1) lies 1.66 eV above the valence-band top and 1.12 eV below the conduction-band bottom. It takes more than one electron at once (negative U), and there the charge 0 lies 0.50 eV higher.", "Counting from the valence-band top, the study from r²SCAN's energies, in HSE06's gap of 2.3 eV, has (+1/−1) at 1.22 eV. That puts (+1/−1) 1.11 eV below HSE06's conduction-band bottom.", "At a charge of +1, it has 1 S at 1.37 Å, and one Ag atom has moved 0.7 Å away from it. At a charge of −1, it has 1 P at 1.42 Å."]}, "run_times": {"this_property": ["Our DFT code, r²SCAN DFPT permittivity and Born charges with their ground state (16 atoms, 54 k-points, further k-points of its own for the field's response): 1.7 min on 16 vCPUs (AMD EPYC).", "Our DFT code, RPA@r²SCAN dielectric matrix at one q-point with its ground state (16 atoms, 2 k-points, 1,281 empty bands, 150 eV screening cutoff): 31 s on 16 vCPUs (AMD EPYC).", "Our DFT code, DD-RSH-CAM single point (16 atoms, 54 k-points): 3.3 min on 32 vCPUs (AMD EPYC).", "Our DFT code, DD-RSH-CAM's screened stand-in single point with band energies (16 atoms, 54 k-points, bands at 4 k-points): 4.5 min on 32 vCPUs (AMD EPYC).", "Our DFT code, r²SCAN single point (16 atoms, 36 k-points): 21 s on 4 vCPUs (AMD EPYC).", "Our DFT code, HSE06 single point with band energies (16 atoms, 54 k-points, bands at 4 k-points): 3.0 min on 32 vCPUs (AMD EPYC).", "Our DFT code, r²SCAN single point with band energies (16 atoms, 64 k-points, bands at 4 k-points): 13 s on 16 vCPUs (AMD EPYC).", "Our DFT code, r²SCAN DFPT Γ-point phonons, permittivity and Born charges with their ground state (16 atoms, 54 k-points, further k-points of its own for the field's response): 3.4 min on 16 vCPUs (AMD EPYC).", "pydefect, finite-size charge corrections, 18 runs: 2 to 3 s each on 4 vCPUs, summing to 41 s.", "Its runs, timed or not, include those on the perfect crystal, and the semilocal search for the defect's structures."]}}